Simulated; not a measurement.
{"formula": "Sc2PdAg", "space_group": "P4/mmm", "property": "surface energy and work function", "of": {"face": "(0 0 1)", "terminations": ["Ag, with Sc at 1.78 Å beneath it as cut", "Sc, with Pd at 1.61 Å beneath it as cut"]}, "method": {"name": "r²SCAN on a slab", "program": "dft", "known_error": "In our r²SCAN tests, work functions were 0.2 eV too low on average and up to 0.7 (37 faces of 16 crystals), and five elements' mean surface energies within 21% of measurement; compounds' are untested."}, "notes": ["The surface stress is rough: in our test on one face of a metal, it went from 0.8 to 1.9 N/m with the mesh and the thickness.", "The cut breaks 35.9 Sc–Ag (2.95 Å), 9.0 Pd–Ag (3.39 Å) and 9.0 Sc–Sc (3.55 Å) bonds per nm², for the two new faces together.", "The slab's two sides differ, so its energy and stress are their means, and any pair of numbers is in the order of the terminations.", "The slab is bare and stoichiometric. A learned potential (PET-OMat) chose its cut and starting positions, from which r²SCAN relaxed it, with its middle held. A reconstruction may have been missed, and no other thickness was tried."], "caution": "The crystal's structure or ground state is in some doubt; see the notes after the results.", "values": {"mean_surface_energy_J_per_m2": 1.33, "work_function_eV": [4.07, 3.34], "mean_tensile_surface_stress_averaged_over_directions_N_per_m": 1.6, "outer_atoms_move_out_from_slab_middle_A": [{"Ag": 0.0}, {"Sc": -0.07}]}, "structure": {"cell": {"a": 3.34, "c": 6.771}, "sites": [["Sc", "2g", 0, 0, 0.2378], ["Pd", "1c", 0.5, 0.5, 0], ["Ag", "1d", 0.5, 0.5, 0.5]], "relaxed_in": "r²SCAN", "starting_structure": "a calculated one, made by putting other elements into a structure from the Materials Project or the Crystallography Open Database and relaxing it with the learned potential PET-OMat", "slab": {"atoms": 8, "thickness_A": 13.5, "surface_cell": {"a": 3.34, "b": 3.34, "gamma": 90.0}}}, "ground_state": {"method": "r²SCAN", "program": "dft", "energy_above_hull_meV_per_atom": 3, "magnetic_order": "none"}, "notes_on_the_results": {"notes": ["The remaining notes are on the crystal's structure and ground state.", "Learned potentials relaxed some other structures of this formula and put them higher, and DFT didn't calculate them, so one may still be lower."]}, "run_times": {"this_property": ["The learned potential PET-OMat, first guess at the structure, which DFT may not use (4 atoms): 8 s on 4 vCPUs (Intel Xeon).", "The learned potential PET-OMat, screening and relaxations of candidate slabs, 4 runs (at most 112 atoms): from 23 s (1 face) to 2.3 min (14 faces) on 16 vCPUs (AMD EPYC), summing to 3.6 min.", "r²SCAN relaxation in a fixed cell, 3 runs (cell with vacuum): from 29 s (28 atoms, 44 k-points, 4 steps) to 68 s (40 atoms, 33 k-points, 5 steps) on 16 vCPUs, summing to 2.2 min.", "r²SCAN relaxation in a fixed cell (8 atoms, 121 k-points, cell with vacuum, 5 steps): 51 s on 4 vCPUs (Intel Xeon).", "r²SCAN single point, 3 runs (cell with vacuum): from 31 s (20 atoms, 136 k-points) to 57 s (28 atoms, 102 k-points) on 16 vCPUs, summing to 2.3 min.", "r²SCAN single point, 5 runs: from 18 s (4 atoms, 2,720 k-points) to 31 s (8 atoms, 1,360 k-points) on 4 vCPUs, summing to 2.0 min.", "Together these used 2.4 vCPU-hours.", "These runs were for 4 cuts of its faces together."]}}